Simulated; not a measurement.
{"formula": "Na2YRhO4", "space_group": "P2/m", "property": "band gap", "method": {"name": "HSE06, without phonons or spin–orbit coupling, but for the values that name the coupling", "program": "dft", "known_error": "In our tests on 13 compounds of Ru, Rh or Os without moments, to which it gave under 2.3 eV, HSE06's gap was always wider than the measured one, by 0.35 eV on average."}, "notes": ["If this gap lies between the filled and the empty d levels of Rh, excitations within that shell can absorb light far below it.", "Coordinates of k are in the reciprocal axes of the conventional cell."], "values": {"band_gap_eV": 2.9, "gap_type": "direct", "valence_top_at": "zone-boundary point k = (0.5, 0, −0.5)", "conduction_bottom_at": "zone-boundary point k = (0.5, 0, −0.5)", "least_direct_gap_eV": 2.9, "band_gap_with_spin_orbit_eV": 2.9}, "structure": {"cell": {"a": 5.367, "b": 3.27, "c": 5.81, "beta": 109.19}, "sites": [["Na", "1a", 0, 0, 0], ["Na", "1e", 0.5, 0.5, 0], ["Y", "1f", 0, 0.5, 0.5], ["Rh", "1g", 0.5, 0, 0.5], ["O", "2m", 0.252, 0, 0.7219], ["O", "2n", 0.2892, 0.5, 0.2922]], "relaxed_in": "r²SCAN", "starting_structure": "a calculated one from the Alexandria database"}, "ground_state": {"method": "r²SCAN", "program": "dft", "energy_above_hull_meV_per_atom": 53, "band_gap_eV": 1.47, "magnetic_order": "none"}, "notes_on_the_results": {"notes": ["Spin–orbit coupling doesn't change the gap in r²SCAN on this structure, and so is taken not to change HSE06's."]}, "run_times": {"this_property": ["HSE06 single point with band energies (8 atoms, 150 k-points, bands at 8 k-points): 17 s on 16 vCPUs (Intel Xeon).", "r²SCAN+SOC single point with band energies (8 atoms, 100 k-points, with a search for the band edges over many further k-points): 8 s on 16 vCPUs (Intel Xeon).", "Together these used 6.7 vCPU-minutes.", "Of these, the runs added for a study of the band edges with spin–orbit coupling (methods run: r²SCAN+SOC) used 2.1 vCPU-minutes.", "A calculation may also rest on runs that weren't added for it."]}}